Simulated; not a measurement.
{"formula": "RbKF6", "space_group": "C2/m", "property": "electric field gradients and quadrupole couplings", "method": {"name": "r²SCAN", "program": "dft", "known_error": "In our tests on 74 crystals, none a known magnet or with a U, 83 quadrupole couplings lay typically 10% from the measured ones, but small ones can be far off, and in four salts with nearly degenerate d orbitals Fe's Mössbauer splittings were mostly 1.6 to 3 times too large."}, "notes": ["The gradients are for atoms at rest. Vzz is the tensor's principal value of largest size. A coupling is the size of eQVzz/h, for the isotope's tabulated quadrupole moment Q (Stone, IAEA, INDC(NDS)-0833, 2021). A site's number counts its element's sites in the structure's order.", "The gradients are those of the magnetic state, whose order, uneven filling of the orbitals or slight distortion can give a site a gradient or an asymmetry that the structure's symmetry forbids. Where it makes a site's atoms differ, the largest is given. An NQR line leaves out the hyperfine field of that order, which would split it.", "The remaining notes are on the crystal's structure and ground state.", "Where the moments lie on non-metals, the gap in r²SCAN can be far narrower than a hybrid functional's.", "r²SCAN can choose the wrong magnetic order, or give one to a crystal that really has none."], "caution": "The crystal's structure or ground state is in some doubt; see the notes after the results.", "structure": {"cell": {"a": 7.451, "b": 5.644, "c": 7.472, "beta": 88.65}, "sites": [["Rb", "2a", 0, 0, 0], ["K", "2d", 0, 0.5, 0.5], ["F", "4i", 0.2498, 0, 0.2621], ["F", "8j", 0.2557, 0.1617, 0.7403]], "relaxed_in": "r²SCAN", "starting_structure": "a calculated one from the Alexandria database"}, "values": {"sites": {"Rb": {"Vzz_1e21_V_per_m2": 7.17, "asymmetry": 0.22, "isotope": "87Rb", "quadrupole_coupling_size_MHz": 23.1, "highest_NQR_line_MHz": 11.7}, "K": {"Vzz_1e21_V_per_m2": 3.18, "asymmetry": 0.25, "Vzz_axis": "along b", "isotope": "39K", "quadrupole_coupling_size_MHz": 4.64, "highest_NQR_line_MHz": 2.34}, "F1": {"Vzz_1e21_V_per_m2": 37.5, "asymmetry": 0.01}, "F2": {"Vzz_1e21_V_per_m2": 37.5, "asymmetry": 0.01}}}, "ground_state": {"method": "r²SCAN", "program": "dft", "energy_above_hull_meV_per_atom": 75, "magnetic_order": "ferrimagnetic", "kind_of_order_is_decided_in_this_method": false}, "notes_on_the_results": {"notes": ["The remaining notes are on the crystal's structure and ground state.", "The magnetic order is undecided, since the lowest states are too close to rank with confidence."]}, "run_times": {"this_property": ["r²SCAN single point with electric field gradients (8 atoms, 256 k-points, spin-polarised): 17 s on 16 vCPUs (Intel Xeon)."]}}